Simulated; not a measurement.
{"formula": "Bi10Mo3O24", "space_group": "C2", "property": "Seebeck coefficient against doping and temperature", "of": {"carriers": "holes"}, "method": {"name": "Boltzmann equation at a constant relaxation time, on HSE06's bands with spin–orbit coupling, as our own script fitted them to its levels and r²SCAN's", "program": "The DFT code and BoltzTraP2 26.3.1", "known_error": "In our only tests with gaps over 1 eV in r²SCAN, on three oxides and TiCoSb, whose gaps reach 2.2 eV, it fell short of all 14 measured coefficients, typically by a third. Our checks add no k-points between the lines that a note describes, so a value can occasionally be off by several times what they show, above all where many bands cross near an edge, as in a supercell."}, "notes": ["Each mass is that of one parabolic band with as many holes and the same conductivity or Seebeck coefficient.", "The values without an axis are for grains of all orientations side by side. In so low a symmetry the axes are the conductivity's principal ones, which are found anew at each doping and temperature.", "While one sign of carrier conducts, the coefficient depends on how the relaxation time changes with energy, and not on its length. The second set of values has scattering in proportion to the density of states, which in doped crystals missed measurements by more, nearly always falling short, and sometimes had the wrong sign.", "Doping only moves the Fermi level in the static crystal's bands, which is crude at 10²¹ per cm³. Phonon drag and polarons are left out, and whether the crystal can be so doped or so heated isn't calculated.", "The remaining notes are on the crystal's structure and ground state.", "With spin–orbit coupling a gap in r²SCAN is usually too narrow, so it needn't be nearer the real one than the gap without."], "caution": "Some of these results are doubtful; see the notes after them.", "structure": {"cell": {"a": 23.734, "b": 5.658, "c": 8.729, "beta": 95.89}, "sites": [["Bi", "4c", 0.0367, 0.0003, 0.324], ["Bi", "4c", 0.0759, 0.5, 0.5907], ["Bi", "4c", 0.1483, 0.4789, 0.2475], ["Bi", "4c", 0.1929, 0.9182, 0.5458], ["Bi", "4c", 0.2397, 0.4764, 0.8126], ["Mo", "2a", 0, 0.5169, 0], ["Mo", "4c", 0.1265, 0.9575, 0.9251], ["O", "2b", 0, 0.2047, 0.5], ["O", "2b", 0, 0.7186, 0.5], ["O", "4c", 0.0102, 0.3472, 0.8353], ["O", "4c", 0.06, 0.6987, 0.0512], ["O", "4c", 0.0757, 0.892, 0.7666], ["O", "4c", 0.1029, 0.2669, 0.405], ["O", "4c", 0.1086, 0.1364, 0.0813], ["O", "4c", 0.1084, 0.7557, 0.4247], ["O", "4c", 0.171, 0.7153, 0.9892], ["O", "4c", 0.1757, 0.1386, 0.8372], ["O", "4c", 0.1757, 0.5725, 0.6438], ["O", "4c", 0.222, 0.7493, 0.3478], ["O", "4c", 0.2231, 0.2642, 0.313]], "relaxed_in": "r²SCAN", "starting_structure": "a calculated one from the Materials Project"}, "values": {"net_doping_per_cm3": [1e+18, 1e+19, 1e+20, 1e+21], "seebeck_coefficient_microvolt_per_K": {"300 K": [736, 538, 339, 135], "600 K": [782, 584, 386, 186], "900 K": [810, 612, 413, 214]}, "seebeck_coefficient_with_scattering_by_density_of_states_microvolt_per_K": {"300 K": [760, 561, 364, 170], "600 K": [816, 618, 420, 220], "900 K": [834, 636, 437, 235]}, "seebeck_coefficient_by_axis_microvolt_per_K": {"best conducting": {"300 K": [739, 541, 342, 138], "600 K": [780, 581, 383, 182], "900 K": [799, 600, 401, 199]}, "second": {"300 K": [740, 542, 343, 142], "600 K": [799, 600, 402, 205], "900 K": [832, 634, 435, 237]}, "third": {"300 K": [722, 524, 324, 115], "600 K": [764, 565, 366, 167], "900 K": [805, 607, 409, 214]}}, "conductivity_over_relaxation_time_1e18_per_ohm_m_s": {"300 K": [0.003, 0.03, 0.3, 2.6], "600 K": [0.0022, 0.022, 0.22, 2.1], "900 K": [0.0019, 0.019, 0.19, 1.8]}, "conductivity_over_relaxation_time_by_axis_1e18_per_ohm_m_s": {"best conducting": {"300 K": [0.0049, 0.049, 0.49, 4.3], "600 K": [0.0037, 0.037, 0.37, 3.4], "900 K": [0.0031, 0.031, 0.31, 2.9]}, "second": {"300 K": [0.0024, 0.024, 0.24, 2.1], "600 K": [0.0019, 0.019, 0.19, 1.8], "900 K": [0.0018, 0.018, 0.18, 1.8]}, "third": {"300 K": [0.0017, 0.017, 0.17, 1.4], "600 K": [0.0011, 0.011, 0.11, 0.95], "900 K": [0.0009, 0.009, 0.089, 0.82]}}, "fermi_level_below_the_valence_band_top_eV": {"300 K": [-0.18, -0.12, -0.06, 0.01], "600 K": [-0.39, -0.27, -0.15, -0.02], "900 K": [-0.61, -0.44, -0.26, -0.06]}, "conductivity_mass_in_electron_masses": {"300 K": [9.3, 9.3, 9.4, 11], "600 K": [13, 13, 13, 14], "900 K": [14, 14, 15, 15]}, "seebeck_mass_in_electron_masses": {"300 K": [6.6, 6.6, 6.4, 5.2], "600 K": [4.7, 4.7, 4.6, 4.3], "900 K": [3.9, 3.9, 3.8, 3.6]}, "highest_power_factor_over_relaxation_time_1e10_W_per_m_K2_s": {"300 K": 5.5, "600 K": 7.1, "900 K": 8.4}, "doping_at_that_power_factor_per_cm3": {"300 K": 5e+20, "600 K": 1e+21, "900 K": 1e+21}, "seebeck_coefficient_at_that_power_factor_microvolt_per_K": {"300 K": 194, "600 K": 186, "900 K": 214}, "gap_of_these_bands_eV": 3.62}, "ground_state": {"method": "r²SCAN", "program": "dft", "energy_above_hull_meV_per_atom": 0, "magnetic_order": "none"}, "notes_on_the_results": {"notes": ["The holes are so heavy that they may hop rather than move in bands, which the calculation assumes.", "The bands are r²SCAN's, corrected by a fit to HSE06's own levels at 34 k-points. Near the edges the fit misses a point that is left out of it by about 3 meV, on average.", "The bands have a gap of 3.62 eV, against a gap of 2.91 eV in r²SCAN with spin–orbit coupling.", "Within 0.3 eV of their top, the valence bands have maxima at the zone-boundary point k = (1, 0, −0.5) (one valley, with one spin), at a point near k = (0, 0.36, 0.5) (2 valleys, with one spin, 0.01 eV lower), at the zone-boundary point k = (0.5, 0.5, 0) (one valley, with one spin, 0.07 eV lower), at a point near k = (0.31, 0.36, 0.17) (2 valleys, with one spin, 0.09 eV lower) and further off at other points. Here k is in the reciprocal axes of the conventional cell. Valleys with a barrier of under 15 meV between them count as one. Where the coupling parts the spins, a valley that is named for a point may lie beside it. Where two bands cross, the interpolation can make the crossing look like a valley.", "The sums count the calculated bands' states within 1.2 eV of the band edges, with BoltzTraP2's limit on the Fermi function's argument (fd._FD_XMAX) set to 60. For the second set, our script finds the mean squared velocity at each energy in bins of 0.005 meV, on up to eight randomly shifted k-meshes.", "BoltzTraP2 interpolated the bands from 570 k-points that symmetry leaves distinct, and misses further points near the edges by about 1 meV. The crystal's lattice planes lie up to 11.8 Å apart, so each k-point near a band edge was put on a line of 16 across the zone, at right angles to those planes. As a check, the sums were repeated with lines of half as many, and with a Fourier series that is smoother from one line to the next, each time with other random shifts. That changes the given tables of Seebeck coefficients and conductivities by 4% or less, with a coefficient's size taken as at least 86 μV/K and at most 500.", "The highest power factor is sought among the dopings of 10¹⁷ to 10²¹ per cm³ that give the coefficient the carriers' own sign, and leave the Fermi level within 0.5 eV of the gap. At 600 and 900 K it is still rising at one of those limits.", "The remaining notes are on the crystal's structure and ground state.", "The ground state's band edges weren't searched for again with spin–orbit coupling, so its gap with that may be too wide.", "Without spin–orbit coupling, a wide gap in r²SCAN of an oxide of Bi is typically within about 10% of the measured edge of absorption."]}, "run_times": {"this_property": ["r²SCAN+SOC single point with band energies, 16 runs (37 atoms, 25 k-points): from 53 s (bands at 4 k-points) to 9.3 min (bands at 44 k-points) on 16 vCPUs, summing to 73 min.", "Gaussian-process model of a hybrid's correction to the bands, 3 runs: 1 to 2 s each on 4 vCPUs (AMD EPYC), summing to 5 s.", "HSE06+SOC single point with band energies, 5 runs (37 atoms, 6 k-points, bands at 6 k-points, light settings): 7.8 to 9.0 min each on 32 vCPUs (AMD EPYC), summing to 41 min.", "BoltzTraP2, band interpolation and Boltzmann transport, 3 runs (37 atoms, 52 bands): from 30 s (290 irreducible k-points) to 44 s (570 irreducible k-points) on 4 vCPUs (AMD EPYC), summing to 1.9 min.", "BoltzTraP2, band interpolation and search for valleys (37 atoms, 52 bands, 92 irreducible k-points): 2 s on 4 vCPUs (AMD EPYC).", "Together these used 42 vCPU-hours."]}}